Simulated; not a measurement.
{"formula": "Cs2HgMnBr6", "space_group": "Fm-3m", "property": "band gap", "method": {"name": "HSE06, without phonons or spin–orbit coupling, but for the values that name the coupling", "program": "dft", "known_error": "We have no test on such magnets, and in our tests on 44 magnetic insulators of 3d metals HSE06 missed the measured gap by 0.7 eV on average."}, "notes": ["Whether the gap is direct is judged in the zone of the magnetic cell, which is twice as large as the crystal's primitive cell and folds its bands.", "HSE06 can hold up moments and open a false gap in a compound that is really a metal, as many with one d electron or a mixed valence are.", "That is with the moments along c, and is only an estimate, since a magnet's band edges may be other states in the two methods.", "The remaining notes are on the crystal's structure and ground state.", "r²SCAN+U+rVV10 can choose the wrong magnetic order, or give one to a crystal that really has none."], "values": {"band_gap_eV": 0.86, "gap_type": "direct", "least_direct_gap_eV": 0.86, "band_gap_with_spin_orbit_eV": 0.84, "sizes_of_the_largest_moments_within_atomic_spheres_μB": {"Mn": 4.52}}, "structure": {"cell": {"a": 10.914}, "sites": [["Cs", "8c", 0.25, 0.25, 0.25], ["Hg", "4a", 0, 0, 0], ["Mn", "4b", 0.5, 0.5, 0.5], ["Br", "24e", 0.2556, 0, 0]], "relaxed_in": "r²SCAN+U+rVV10 (U = 1.7 eV on Mn)", "starting_structure": "a calculated one from the Open Quantum Materials Database"}, "ground_state": {"method": "r²SCAN+U+rVV10", "program": "dft", "energy_above_hull_meV_per_atom": 24, "band_gap_eV": 0.34, "band_gap_with_spin_orbit_eV": 0.32, "magnetic_order": "antiferromagnetic"}, "notes_on_the_results": {"notes": ["The gap with spin–orbit coupling is HSE06's, less the 0.02 eV that the coupling takes from the gap in r²SCAN+U+rVV10 on this structure.", "The coupling changes the ground state's gap by at most a third, and on average narrows its direct gaps by under a third of the least one, so the bands are taken not to be inverted by it."]}, "run_times": {"this_property": ["HSE06 single point with band energies, 2 runs (20 atoms, 18 k-points, bands at 1 k-point, spin-polarised): 29 to 40 s each on 32 vCPUs (Intel Xeon).", "PBEsol+U single point, 2 runs (20 atoms, 4 k-points, spin-polarised): 12 to 14 s each on 4 vCPUs (Intel Xeon).", "PBEsol+U search for the lowest filling of the orbitals (20 atoms, 4 k-points, spin-polarised, light settings): 18 s on 4 vCPUs (Intel Xeon).", "Together these used 40 vCPU-minutes."]}}